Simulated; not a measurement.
{"formula": "InSiTe3", "space_group": "P-31m", "property": "point defect", "of": {"defect": "F on Te's site"}, "method": {"name": "HSE06 supercell at one k-point, with the atoms held where r²SCAN+rVV10 left them after a search in PBEsol, and corrected for its size", "program": "VASP 6.6.1, with our DFT code for the band gap and the permittivities, and pydefect 0.10.1 for the correction", "known_error": "Twenty donors' levels were 0.13 eV from measured ones on average, but the eight deeper than 0.1 eV were 0.3 off and the worst 1.2."}, "notes": ["Charges from +1 to −1 were calculated, in a supercell of 50 atoms whose images lie 10.1 Å apart. There, at one mean-value k-point, away from Γ, VASP relaxed nine defect structures with PBEsol, and then, with r²SCAN+rVV10, the best at each charge that the defect held. A relaxation stops, often at its first step in the second functional, once it is predicted to gain under 4 meV more in the first or 8 meV in the second, and that gain is counted. One that runs out of steps may have up to 50 meV left. The size correction (after Kumagai and Oba) uses a static permittivity of 9 to 21 by axis.", "A DX centre isn't ruled out, since the search has missed that deep state of charge −1 in other such donors. Only the nearest neighbours are listed, so longer bonds may be left out.", "A shallow level's depth isn't the hybrid's own, since the model takes its mass and permittivity from the study in r²SCAN.", "The remaining notes are on the crystal's structure and ground state.", "Without spin–orbit coupling, a narrow gap in r²SCAN+rVV10 of a compound of Sb, Te, Hg or Tl can be too wide as well as too narrow.", "With spin–orbit coupling a gap in r²SCAN+rVV10 is usually too narrow, so it needn't be nearer the real one than the gap without."], "caution": "Some of these results are doubtful; see the notes after them.", "structure": {"cell": {"a": 7.076, "c": 7.212}, "sites": [["In", "2c", "1/3", "2/3", 0], ["Si", "2e", 0, 0, 0.1602], ["Te", "6k", 0.3389, 0, 0.2627]], "relaxed_in": "r²SCAN+rVV10", "starting_structure": "a calculated one from the Materials Project"}, "values": {"host_band_gap_eV": 0.95, "stable_charges": [1, 0], "further_charges_may_be_stable": true, "transition_levels": [{"charges": "+1/0", "above_valence_band_eV": 0.94, "below_conduction_band_eV": 0.02, "kind": "shallow donor"}]}, "ground_state": {"method": "r²SCAN+rVV10", "program": "our DFT code", "energy_above_hull_meV_per_atom": 0, "magnetic_order": "none"}, "notes_on_the_results": {"notes": ["VASP then ran HSE06 on two of the defect's structures and on the perfect cell, with the atoms held. Those are the states that were stable in r²SCAN or might become so, and the hybrid hasn't tested any other charge. The valence-band top is the perfect cell's highest level, moved by r²SCAN's step from its k-point to the true top, and the gap of 1.0 eV is HSE06's by our DFT code. These values leave out spin–orbit coupling, which narrows the ground state's gap by 0.10 eV.", "As the Fermi level rises through the gap, the defect's charge goes from +1 to 0. (+1/0) is shallow: no deeper state of its electron was found, and a hydrogen-like model with a calculated band mass of 0.31 free-electron masses binds it by roughly 0.016 eV. No negative state was found to be stable in the gap.", "Counting from the valence-band top, the study from r²SCAN+rVV10's energies, in the same gap, has (+1/0) shallow, about 0.016 eV from the conduction-band bottom by a hydrogen-like model.", "At a charge of +1, it has 1 Si at 1.63 Å, where Te had 1 Si at 2.51 Å and 2 In at 3.01 Å, and lies 0.9 Å off the site.", "In HSE06 some of the charge is in a band at a charge of 0, so that state is left out.", "These further numbers aren't settled. A state at a charge of 0 isn't counted, since some of the charge is in a band. If it is counted, then by HSE06's own states, at +1 and 0, (+1/0) lies 0.16 eV inside the conduction band. The energy of so spread an electron depends on the cell. At its one k-point, the perfect crystal's lowest empty level lies 0.33 eV above the conduction-band bottom, and the electron gains up to 0.08 eV by exchange with itself."]}, "run_times": {"this_property": ["Our DFT code, r²SCAN single point, 2 runs (10 atoms): 5 s (4×4×4 k-mesh) and 7 s (150 k-points) on 4 vCPUs (AMD EPYC).", "Our DFT code, r²SCAN single point with band energies (10 atoms, 81 k-points, bands at 66 k-points): 5 s on 16 vCPUs (AMD EPYC).", "Our DFT code, r²SCAN single point with band energies, 4 runs (10 atoms): from 6 s (4×4×4 k-mesh, bands at 4 k-points) to 8 s (81 k-points, bands at 33 k-points) on 4 vCPUs (AMD EPYC), summing to 29 s.", "Our DFT code, HSE06 single point with band energies (10 atoms, 4×4×4 k-mesh, bands at 3 k-points): 86 s on 16 vCPUs (AMD EPYC).", "Our DFT code, r²SCAN DFPT Γ-point phonons, permittivity and Born charges with their ground state (10 atoms, 81 k-points, 192-point k-mesh for the density and further k-points of its own for the field's response): 76 s on 16 vCPUs (AMD EPYC).", "pydefect, finite-size charge corrections, 9 runs: 2 to 4 s each on 4 vCPUs (AMD EPYC), summing to 26 s.", "Its runs, timed or not, include those on the perfect crystal, and the semilocal search for the defect's structures."]}}